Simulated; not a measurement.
{"formula": "Eu5Zr3S12", "space_group": "P-62m", "property": "pair of antisites", "of": {"defect": "Eu and Zr on each other's sites", "charge": 0}, "method": {"name": "r²SCAN supercell, relaxed in a fixed cell", "program": "dft", "known_error": "It wasn't checked against measurement; in our tests larger cells changed it by up to 0.52 eV, and may change it by more where the two atoms aren't neighbours or leave their sites."}, "notes": ["Two nearby atoms of unlike elements, from among Eu and Zr, were exchanged in a ferromagnetic supercell of 60 atoms that repeats every 11.7 Å, and all atoms were relaxed in the fixed cell.", "An element's sites are numbered in the order in which the structure lists them.", "The remaining notes are on the crystal's structure and ground state.", "r²SCAN can make the volume of a compound of divalent Eu 5% too small.", "r²SCAN can choose the wrong magnetic order in a metal."], "caution": "Some of these results are doubtful; see the notes after them.", "values": {"energy_to_exchange_two_nearby_atoms_eV": 1.44}, "structure": {"cell": {"a": 11.714, "c": 3.915}, "sites": [["Eu", "2c", "1/3", "2/3", 0], ["Eu", "3f", 0.2866, 0, 0], ["Zr", "3g", 0.6745, 0, 0.5], ["S", "3f", 0.5327, 0, 0], ["S", "3f", 0.8221, 0, 0], ["S", "6k", 0.196, 0.4477, 0.5]], "relaxed_in": "r²SCAN", "starting_structure": "a calculated one from the Materials Project"}, "ground_state": {"method": "r²SCAN", "program": "dft", "energy_above_hull_meV_per_atom": 0, "magnetic_order": "ferromagnetic", "kind_of_order_is_decided_in_this_method": false}, "notes_on_the_results": {"notes": ["Those differ slightly, which adds to the error of any difference between the runs, and can by itself fail a check.", "The cheapest pair is Eu2–Zr (4.10 Å), whose exchange takes 1.44 eV.", "The mean distance to the atoms that were nearest to each site goes from 2.90 to 2.70 Å with Zr on Eu2's site (7 S, which end at 2.58 to 2.84 Å) and from 2.58 to 2.77 Å with Eu on Zr's site (6 S). The only distance that shortens by 0.4 Å or more, to under 3.6 Å, is S–S, from 3.98 to 3.56 Å.", "The exchanged atoms' moments: Eu +6.4 μB, against +6.5 on its own site. Each is counted in a sphere whose size follows the atom's shortest bond, so part of a change can come from that.", "A learned potential (PET-OMat) gave DFT its first guesses, and found no other low minimum by pushing the atoms around this pair, leaving aside any in which it goes back. Also relaxed: Eu1–Zr (4.41 Å), 0.81 eV higher. That comparison is only on the relaxation's coarser k-points.", "The remaining notes are on the crystal's structure and ground state.", "The magnetic order is undecided, since the lowest states are too close to rank with confidence.", "A non-collinear magnetic order, of which none was calculated, is likely to be lower.", "r²SCAN puts europium's filled 4f states too high, which often closes a gap, and then makes its magnetic order unreliable. In that functional the crystal's electrons nearly fill whole bands, so the real one may well be a semiconductor."]}, "run_times": {"this_property": ["The learned potential PET-OMat, relaxations of a supercell with an antisite pair (60 atoms, 2 defect positions): 36 s on 16 vCPUs (AMD EPYC).", "r²SCAN relaxation in a fixed cell, 3 runs (60 atoms, 3×3×3 k-mesh, spin-polarised): from 4.0 min (4 steps) to 11 min (9 steps) on 16 vCPUs, summing to 20 min.", "r²SCAN single point, 6 runs (60 atoms, 3×3×3 k-mesh, spin-polarised): 3.4 to 4.5 min each on 16 vCPUs, summing to 23 min.", "r²SCAN single point (60 atoms, 5×5×5 k-mesh, spin-polarised): 8.3 min on 32 vCPUs (AMD EPYC).", "r²SCAN single point (20 atoms, 375 k-points, spin-polarised): 3.1 min on 16 vCPUs (AMD EPYC).", "r²SCAN single point (20 atoms, 81 k-points, spin-polarised): 4.0 min on 4 vCPUs (AMD EPYC).", "Together these used 17 vCPU-hours.", "Its runs, timed or not, include those on the perfect crystal."]}}